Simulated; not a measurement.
{"formula": "RbNbO3", "space_group": "P4mm", "property": "point defect", "of": {"defect": "Hf on Nb's site"}, "method": {"name": "HSE06 supercell at one k-point, with the atoms held where r²SCAN left them after a search in PBEsol, and corrected for its size", "program": "VASP 6.6.1, with our DFT code for the band gap and the permittivities, and pydefect 0.10.1 for the correction"}, "notes": ["Charges from +1 to −1 were calculated, in a supercell of 50 atoms whose images lie 10.2 Å apart. There, at one mean-value k-point, away from Γ, VASP relaxed ten defect structures with PBEsol, and then, with r²SCAN, the best at each charge that the defect held. A relaxation stops, often at its first step in the second functional, once it is predicted to gain under 4 meV more in the first or 8 meV in the second, and that gain is counted. One that runs out of steps may have up to 50 meV left. The size correction (after Kumagai and Oba) uses a static permittivity of 6 to 42 by axis.", "Where Hf has a partly filled d or f shell, its levels are less sure, since its structures and spins come from semilocal functionals, and a hybrid too can misplace such a shell.", "This Hf has no valence electron left to give once the defect's charge is −1, so at +1 the further holes are on the host's atoms. Only the nearest neighbours are listed, so longer bonds may be left out.", "In such a compound of Nb, HSE06's gap may be too wide as well as too narrow, and the levels' depths err with it.", "The remaining notes are on the crystal's structure and ground state.", "The measured crystal that matches it was made under high pressure, and may be only metastable at normal pressure.", "A real form can lie above another if it is made at high pressure or temperature. DFT can also misrank two forms, as r²SCAN puts rutile above anatase, and hcp Co above bcc.", "The gap in r²SCAN is typically 20 to 30% too narrow, by our tests."], "caution": "Some of these results are doubtful; see the notes after them.", "values": {"host_band_gap_eV": 3.06, "stable_charges": null, "transition_levels": [{"charges": "+1/0", "above_valence_band_eV": null, "below_conduction_band_eV": null}, {"charges": "0/-1", "above_valence_band_eV": null, "below_conduction_band_eV": null}]}, "structure": {"cell": {"a": 3.837, "c": 5.506}, "sites": [["Rb", "1a", 0, 0, 0], ["Nb", "1b", 0.5, 0.5, 0.5083], ["O", "1b", 0.5, 0.5, 0.1854], ["O", "2c", 0.5, 0, 0.5974]], "relaxed_in": "r²SCAN", "starting_structure": "a measured one from the Crystallography Open Database"}, "ground_state": {"method": "r²SCAN", "program": "our DFT code", "energy_above_hull_meV_per_atom": 19, "magnetic_order": "none"}, "notes_on_the_results": {"notes": ["VASP then ran HSE06 on three of the defect's structures and on the perfect cell, with the atoms held. Those are the states that were stable in r²SCAN or might become so, with any other spin that lay lowest in PBEsol but that neither of the two could hold, and the hybrid hasn't tested any other charge. The valence-band top is the perfect cell's highest level, moved by r²SCAN's step from its k-point to the true top, and the gap of 3.1 eV is HSE06's by our DFT code.", "The study in r²SCAN has these doubts. A hole traps itself beside it by 0.48 eV, and in the perfect crystal by 0.35 eV, so the defect hardly binds it, and the energy and levels at a charge of 0 aren't counted. The hybrid ran only on its structures, so a level beside a charge of 0 isn't settled here either.", "As the Fermi level rises through the gap, the defect's charge seems to go from +1 to 0, then −1. (+1/0) isn't settled: at a charge of 0, the study in r²SCAN, with self-interaction taken out, traps its hole, and the hybrid binds it less than that study does, and by under 0.6 eV if at all, on a structure from that study. The charge of +1 may not be stable at all, since the state at a charge of 0 may lie lower. (0/−1) isn't settled: at a charge of 0, the study in r²SCAN, with self-interaction taken out, traps its hole, and the hybrid binds it less than that study does, and by under 0.6 eV if at all, on a structure from that study. Whatever that state's energy, the charges +1 and −1 cross 0.19 eV above the valence-band top and 2.88 eV below the conduction-band bottom, so the acceptor level is at least that deep.", "Counting from the valence-band top, the study from r²SCAN's energies, in the same gap, has (0/−1) at 0.48 eV. That study's energy at a charge of 0 isn't plain r²SCAN's, whose self-interaction tends to spread a carrier. The trapped hole's energy is taken from its orbital, as calculated in the same structure without that carrier. Not all of that study's levels are settled.", "At a charge of −1, it has 5 O at 1.87 to 2.06 Å, where Nb had 5 O at 1.78 to 1.98 Å. At a charge of +1, it has 6 O at 1.93 to 2.20 Å, where Nb had 5 O at 1.78 to 1.98 Å, and lies 1.0 Å off the site, and one O atom has moved 1.1 Å towards the defect's site, and two O have formed a bond of 1.51 Å.", "With self-interaction taken out, the study in r²SCAN traps a hole 0.48 eV from the valence-band top, at a charge of 0. Methods can differ by half an eV or more on such a carrier, even on one structure.", "These further numbers aren't settled. A state at a charge of 0 isn't counted, since a carrier is bound less than in r²SCAN with its self-interaction taken out. If it is counted, then by HSE06's own states, at +1, 0 and −1, (+1/0) lies 0.09 eV above the valence-band top, and (0/−1) lies 0.29 eV above the valence-band top.", "No starting structure put a second hole into the first one's distortion, so a state with two may lie lower than any here, which would deepen its level or add one.", "The remaining notes are on the crystal's structure and ground state.", "The crystal's relaxation moved far from the starting structure.", "Its volume ends 17% larger and its cell's c ends 28% longer than in the measured structure from which it began, which is beyond the usual error.", "The crystal lies 19 meV per atom above another structure of this formula, a measured one (COD 1530739) in space group P-1."], "on_the_method": {"known_error": "Only two deep acceptors' levels were checked, which were 0.06 and 0.13 eV deeper than measured."}}, "run_times": {"this_property": ["Our DFT code, r²SCAN single point (5 atoms, 100 k-points): 6 s on 4 vCPUs (Intel Xeon).", "Our DFT code, HSE06 single point with band energies (5 atoms, 108 k-points, bands at 2 k-points): 11 s on 16 vCPUs (AMD EPYC).", "Our DFT code, r²SCAN single point with band energies (5 atoms, 216 k-points, bands at 4 k-points): 11 s on 4 vCPUs (Intel Xeon).", "Our DFT code, r²SCAN DFPT Γ-point phonons, permittivity and Born charges with their ground state (5 atoms, 100 k-points, further k-points of its own for the field's response): 63 s on 4 vCPUs (Intel Xeon).", "pydefect, finite-size charge corrections, 18 runs: 1 to 3 s each on 4 vCPUs, summing to 38 s.", "Its runs, timed or not, include those on the perfect crystal, and the semilocal search for the defect's structures."]}}